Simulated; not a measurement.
{"material": "amorphous Ti₀.₆Hf₀.₄O₂ on Si", "family": "amorphous insulators on silicon, germanium and other cubic channels", "design": {"channel": "Si", "host": "Ti", "guest": "Hf", "share": 0.4, "nitrogen": 0}, "what": "one cell of amorphous Ti₀.₆Hf₀.₄O₂", "formula": "Hf14Ti21O70", "method": "Quenched from the melt with the learned potential PET-MAD, which also gave the vibrations, and relaxed with its cell in r²SCAN (our DFT code). The gap with vibrations is from one snapshot, so its difference from the gap at rest is noisy. A gap is at Γ. It passes over one filled level for every 20 anions, and up to as many empty ones that are spread over fewer than ten atoms. The optical permittivity is from r²SCAN in VASP.", "check_against_measurements": {"summary": "This method failed its check, against internal photoemission from one group on 12 channels and photoemission from seven groups on silicon. Between channels, a change in the insulator's conduction edge over the channel's valence edge was 0.68 eV off (root mean square), where 0.5 was allowed and predicting no change gives 0.70. A change of insulator was 0.69 eV off for electrons, against 0.64, and 0.87 for holes, against 0.92. Without silica, both were about twice as far off as predicting no change. Against internal photoemission, the conduction edges of insulators other than silica lay 0.5 eV too low on silicon, on average, and 0.5 eV too high on germanium. Barriers for holes were 0.7 eV too high on average, and Al₂O₃'s and HfO₂'s on silicon 0.9 to 2.3 eV too high. Nine of the alloy channels weren't compared, SiGe among them. The channel's gap, which the barrier for electrons subtracts, is unchecked, as are the density, the permittivity and the bonds.", "properties": {}}, "caveats": ["By our own rule, a cell is partly crystallised if its cations' strongest Bragg peak is over half a perfect crystal's. Glassy ones have 0.15 to 0.4 of it, and some lie between.", "The hybrid's gaps of these glasses can miss those of real films by about 2 eV either way. Silica's is 9.9 eV against a measured 8.9 (Afanas'ev and Stesmans, 2000)."], "quench_ps": 13.8, "partly_crystallised": false, "density_g_cm3": 5.536, "optical_permittivity_zz": 4.446, "gap_ev": {"r2scan": 3.626, "hse06": 4.853, "dielectric_dependent_pbe0": 5.373, "dielectric_dependent_pbe0_with_vibrations": 4.943}, "cations": {"Hf": {"anions_around": 6.143, "median_bond_angstrom": 2.095}, "Ti": {"anions_around": 5.381, "median_bond_angstrom": 1.919}}, "largest_force_left_ev_angstrom": 0.052, "structure_from_learned_potential": {"lattice_angstrom": [[11.258, 0.0, 0.0], [0.0, 11.258, 0.0], [0.0, 0.0, 11.258]], "sites_fractional": [["O", 0.6551, 0.9104, 0.7614], ["Hf", 0.1082, 0.5423, 0.5744], ["Ti", 0.2699, 0.0694, 0.3742], ["O", 0.0182, 0.4038, 0.4914], ["Hf", 0.5507, 0.5484, 0.1397], ["Hf", 0.0138, 0.4421, 0.8912], ["O", 0.9237, 0.9939, 0.5031], ["O", 0.9621, 0.8605, 0.9767], ["O", 0.479, 0.0501, 0.8494], ["O", 0.9313, 0.9825, 0.2688], ["O", 0.9643, 0.2591, 0.8823], ["O", 0.3914, 0.9666, 0.3288], ["O", 0.0608, 0.0255, 0.8046], ["Ti", 0.3827, 0.336, 0.489], ["O", 0.5848, 0.1782, 0.2848], ["Ti", 0.4209, 0.1279, 0.9754], ["Hf", 0.4613, 0.7745, 0.3217], ["Ti", 0.7193, 0.7602, 0.1074], ["Hf", 0.29, 0.3525, 0.7643], ["Hf", 0.8175, 0.153, 0.5299], ["O", 0.7478, 0.9103, 0.0442], ["O", 0.7191, 0.0546, 0.4252], ["O", 0.1618, 0.8886, 0.6145], ["O", 0.2448, 0.3804, 0.5817], ["O", 0.7682, 0.5675, 0.4949], ["Hf", 0.7982, 0.8791, 0.8599], ["Ti", 0.6183, 0.5265, 0.4402], ["O", 0.1904, 0.8879, 0.094], ["O", 0.2498, 0.1346, 0.9554], ["Ti", 0.5609, 0.3548, 0.945], ["O", 0.4291, 0.2807, 0.8691], ["O", 0.4282, 0.456, 0.0409], ["O", 0.106, 0.6008, 0.3926], ["O", 0.3792, 0.0383, 0.1002], ["O", 0.6662, 0.267, 0.8441], ["Ti", 0.2557, 0.8054, 0.5028], ["O", 0.0502, 0.0906, 0.0414], ["Ti", 0.8263, 0.6892, 0.5833], ["Ti", 0.6726, 0.2286, 0.1651], ["O", 0.2401, 0.6672, 0.6105], ["O", 0.8987, 0.5134, 0.2924], ["O", 0.8052, 0.773, 0.2427], ["O", 0.53, 0.026, 0.5895], ["Ti", 0.8182, 0.4551, 0.1513], ["Ti", 0.0983, 0.1538, 0.8853], ["O", 0.7087, 0.8234, 0.5417], ["O", 0.3005, 0.6777, 0.9716], ["O", 0.5167, 0.4181, 0.509], ["O", 0.0958, 0.5862, 0.9489], ["Ti", 0.271, 0.5151, 0.9995], ["O", 0.163, 0.9363, 0.4001], ["O", 0.5448, 0.6659, 0.4316], ["O", 0.3923, 0.1795, 0.4252], ["O", 0.7697, 0.3215, 0.4821], ["O", 0.9109, 0.7592, 0.4384], ["Ti", 0.0637, 0.8809, 0.7354], ["O", 0.7331, 0.5911, 0.1036], ["Hf", 0.5411, 0.1569, 0.7262], ["Ti", 0.2146, 0.0415, 0.0995], ["O", 0.7131, 0.6593, 0.7035], ["O", 0.33, 0.5226, 0.8015], ["O", 0.1828, 0.1121, 0.2485], ["Ti", 0.821, 0.1988, 0.8075], ["O", 0.0343, 0.7094, 0.1776], ["O", 0.933, 0.4288, 0.0554], ["O", 0.7819, 0.1305, 0.1111], ["O", 0.4205, 0.2625, 0.6501], ["O", 0.4079, 0.8384, 0.5132], ["O", 0.4591, 0.7761, 0.7338], ["O", 0.8526, 0.4872, 0.8298], ["Hf", 0.314, 0.6969, 0.7871], ["Ti", 0.7289, 0.5846, 0.8419], ["Ti", 0.029, 0.0388, 0.3942], ["O", 0.7515, 0.7212, 0.932], ["O", 0.1739, 0.2148, 0.7427], ["O", 0.157, 0.1403, 0.4858], ["O", 0.544, 0.2108, 0.0485], ["O", 0.5954, 0.5066, 0.8915], ["O", 0.7167, 0.1442, 0.6756], ["O", 0.2121, 0.5208, 0.1511], ["O", 0.3102, 0.4347, 0.3735], ["O", 0.5645, 0.7374, 0.1517], ["O", 0.6048, 0.8923, 0.3352], ["Ti", 0.5671, 0.8619, 0.6416], ["Hf", 0.1041, 0.755, 0.0148], ["Hf", 0.901, 0.0045, 0.0916], ["Ti", 0.2611, 0.5656, 0.2968], ["O", 0.4136, 0.6101, 0.2388], ["O", 0.621, 0.4823, 0.2872], ["O", 0.6638, 0.3848, 0.0832], ["O", 0.2832, 0.7322, 0.355], ["O", 0.9716, 0.6304, 0.6272], ["O", 0.0895, 0.4311, 0.7202], ["Hf", 0.0844, 0.2644, 0.5903], ["Hf", 0.538, 0.053, 0.3981], ["O", 0.9054, 0.8358, 0.7235], ["O", 0.9541, 0.2033, 0.4111], ["Hf", 0.7852, 0.8861, 0.3882], ["O", 0.9307, 0.2074, 0.6649], ["Ti", 0.9709, 0.663, 0.3125], ["Ti", 0.8875, 0.3608, 0.3872], ["O", 0.1594, 0.7902, 0.8322], ["O", 0.1956, 0.3769, 0.928], ["O", 0.8077, 0.315, 0.2456], ["O", 0.8296, 0.0615, 0.8804]]}, "structure_after_r2scan": {"lattice_angstrom": [[10.995, 0.476, 0.23], [0.476, 11.327, -0.095], [0.23, -0.095, 11.164]], "sites_fractional": [["O", 0.6, 0.9158, 0.7257], ["Hf", 0.1093, 0.5344, 0.5727], ["Ti", 0.2601, 0.0658, 0.3832], ["O", 0.0124, 0.3953, 0.4992], ["Hf", 0.5473, 0.5654, 0.1063], ["Hf", 0.0215, 0.4407, 0.9008], ["O", 0.9142, 0.9932, 0.4923], ["O", 0.99, 0.8601, 0.983], ["O", 0.5518, 0.0428, 0.89], ["O", 0.9319, 0.972, 0.257], ["O", 0.9807, 0.2558, 0.8745], ["O", 0.3872, 0.9476, 0.3391], ["O", 0.0685, 0.0227, 0.802], ["Ti", 0.3933, 0.3343, 0.4748], ["O", 0.5796, 0.2023, 0.2932], ["Ti", 0.4488, 0.1334, 0.989], ["Hf", 0.4563, 0.7755, 0.3061], ["Ti", 0.7156, 0.775, 0.108], ["Hf", 0.3093, 0.3356, 0.754], ["Hf", 0.8036, 0.1528, 0.5286], ["O", 0.7463, 0.9253, 0.0561], ["O", 0.7087, 0.0552, 0.4231], ["O", 0.0851, 0.8492, 0.6211], ["O", 0.2536, 0.3742, 0.5745], ["O", 0.7625, 0.5583, 0.4815], ["Hf", 0.7224, 0.9216, 0.8619], ["Ti", 0.6043, 0.5491, 0.4346], ["O", 0.2331, 0.8839, 0.0862], ["O", 0.2807, 0.1073, 0.9442], ["Ti", 0.5716, 0.3573, 0.9417], ["O", 0.4568, 0.2604, 0.856], ["O", 0.4342, 0.4438, 0.0368], ["O", 0.1084, 0.591, 0.3966], ["O", 0.3982, 0.0674, 0.1264], ["O", 0.7156, 0.3078, 0.8566], ["Ti", 0.2227, 0.8081, 0.5198], ["O", 0.0695, 0.0874, 0.0395], ["Ti", 0.8141, 0.6788, 0.5767], ["Ti", 0.6776, 0.2513, 0.1781], ["O", 0.2345, 0.6504, 0.6152], ["O", 0.9091, 0.5171, 0.2859], ["O", 0.8214, 0.7608, 0.2333], ["O", 0.5089, 0.0158, 0.552], ["Ti", 0.8176, 0.4701, 0.1553], ["Ti", 0.1205, 0.1405, 0.8821], ["O", 0.7051, 0.8148, 0.53], ["O", 0.3139, 0.6582, 0.9669], ["O", 0.5182, 0.4297, 0.4918], ["O", 0.1044, 0.5791, 0.9587], ["Ti", 0.2712, 0.4976, 0.9989], ["O", 0.1554, 0.935, 0.4139], ["O", 0.5256, 0.7018, 0.4562], ["O", 0.3758, 0.1777, 0.4069], ["O", 0.7608, 0.3256, 0.5045], ["O", 0.9155, 0.7526, 0.4353], ["Ti", 0.0307, 0.8695, 0.7706], ["O", 0.743, 0.605, 0.0745], ["Hf", 0.5345, 0.1041, 0.707], ["Ti", 0.2336, 0.037, 0.0989], ["O", 0.7131, 0.6498, 0.7046], ["O", 0.3406, 0.4998, 0.7933], ["O", 0.1706, 0.0956, 0.254], ["Ti", 0.8374, 0.1984, 0.8143], ["O", 0.0773, 0.7113, 0.1898], ["O", 0.9361, 0.4115, 0.0617], ["O", 0.7979, 0.1493, 0.1287], ["O", 0.4421, 0.2479, 0.6307], ["O", 0.3514, 0.8631, 0.5803], ["O", 0.4753, 0.7288, 0.7171], ["O", 0.8693, 0.5273, 0.8523], ["Hf", 0.32, 0.6727, 0.7759], ["Ti", 0.7246, 0.6074, 0.8588], ["Ti", 0.0175, 0.0402, 0.3795], ["O", 0.7013, 0.7608, 0.9275], ["O", 0.1969, 0.2013, 0.7378], ["O", 0.1414, 0.1405, 0.4901], ["O", 0.5622, 0.2272, 0.0501], ["O", 0.593, 0.5268, 0.9106], ["O", 0.7059, 0.1338, 0.689], ["O", 0.2168, 0.502, 0.1536], ["O", 0.3235, 0.4399, 0.364], ["O", 0.5538, 0.7518, 0.1368], ["O", 0.6141, 0.8887, 0.3115], ["Ti", 0.5308, 0.8306, 0.6082], ["Hf", 0.1362, 0.7511, 0.0198], ["Hf", 0.9085, 0.0072, 0.0775], ["Ti", 0.2593, 0.57, 0.2936], ["O", 0.4002, 0.6268, 0.214], ["O", 0.6182, 0.5441, 0.2757], ["O", 0.6634, 0.4025, 0.0898], ["O", 0.2894, 0.7272, 0.3794], ["O", 0.9632, 0.6283, 0.6292], ["O", 0.0914, 0.4217, 0.7228], ["Hf", 0.0809, 0.2638, 0.609], ["Hf", 0.5343, 0.0528, 0.3733], ["O", 0.8649, 0.8588, 0.7601], ["O", 0.9333, 0.2011, 0.3954], ["Hf", 0.7897, 0.8835, 0.3814], ["O", 0.9239, 0.1979, 0.6591], ["Ti", 0.976, 0.6617, 0.3039], ["Ti", 0.8758, 0.3675, 0.4029], ["O", 0.1664, 0.7777, 0.8317], ["O", 0.2093, 0.3612, 0.9269], ["O", 0.7849, 0.3464, 0.2651], ["O", 0.8279, 0.0654, 0.899]]}, "run_times": ["r²SCAN and HSE06 on the channel's crystal in our DFT code (8 atoms): 26 s on 16 vCPUs (Intel Xeon).", "melt, quench and vibrations of the glass with PET-MAD, 6 runs (105 atoms): 894 to 1,101 s each on 4 vCPUs (Intel Xeon).", "r²SCAN relaxation of the glass in our DFT code, 6 runs (105 atoms): 194 to 494 s each on 16 vCPUs (AMD EPYC).", "levels of the glass in our DFT code, once with HSE06 and twice with dielectric-dependent PBE0, 6 runs (105 atoms): 345 to 821 s each on 16 vCPUs (AMD EPYC, Intel Xeon).", "melt and quench of the insulator on the channel with PET-MAD, 10 runs (218 atoms): 534 to 1,273 s each on 16 vCPUs (AMD EPYC, Intel Xeon).", "r²SCAN relaxation of the stack in our DFT code, 10 runs (218 atoms): 146 to 523 s each on 16 vCPUs (AMD EPYC, Intel Xeon)."]}